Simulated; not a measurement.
{"formula": "CuAsTeSe", "space_group": "R3m", "property": "spin–orbit splittings at the band edges", "method": {"name": "r²SCAN with spin–orbit coupling", "program": "dft", "known_error": "In our tests on 11 semiconductors with no atom heavier than tellurium, r²SCAN's split-off energies were typically 5% under the measured ones (in Carrier and Wei, arXiv:cond-mat/0403409), while its gaps are usually too narrow, and its spin splittings have had only one test against measurement (Sakano et al., arXiv:1205.3005)."}, "notes": ["The bands, and so the gap, were made self-consistent with spin–orbit coupling, with no atom moved.", "Coordinates of k are in the reciprocal axes of the conventional cell.", "The remaining notes are on the crystal's structure and ground state.", "The ground state's two gaps alone don't show whether spin–orbit coupling has inverted the bands.", "r²SCAN+rVV10 puts Cu's and Ag's filled d levels too high, so such a compound's gap is typically 0.6 to 1.1 eV too narrow, and can close.", "With spin–orbit coupling a gap in r²SCAN+rVV10 is usually too narrow, unless the bands are inverted, so it needn't be nearer the real one than the gap without."], "caution": "Some of these results are doubtful; see the notes after them.", "structure": {"cell": {"a": 4.427, "c": 17.945}, "sites": [["Cu", "3a", 0, 0, 0], ["As", "3a", 0, 0, 0.4926], ["Te", "3a", 0, 0, 0.6366], ["Se", "3a", 0, 0, 0.1348]], "relaxed_in": "r²SCAN+rVV10", "starting_structure": "a calculated one from the Alexandria database"}, "values": {"r²SCAN_gap_without_the_coupling_eV": 0.4, "r²SCAN_gap_with_the_coupling_eV": 0.27, "valence_top_at": "Γ", "conduction_bottom_at": "near k = (0.21, 0.21, 1.5)", "valence_spin_splitting_meV": 0, "valence_spin_splitting_coefficient_α_eV_Å": 0.21, "conduction_spin_splitting_meV": 23}, "ground_state": {"method": "r²SCAN+rVV10", "program": "dft", "energy_above_hull_meV_per_atom": 138, "magnetic_order": "none"}, "notes_on_the_results": {"notes": ["In so narrow a gap the coupling may have inverted the bands, which this calculation doesn't check.", "r²SCAN's gap with the coupling, 0.27 eV, is well under HSE06's with spin–orbit coupling, 0.46, which can make the spin splittings many times too large.", "Without the coupling, neither edge is a threefold level that lies clear of the other bands, so no split-off energy is given.", "Spins at the valence edge: the band's two branches lie within 1 meV of each other. Near Γ they part by 2αk, with a linear coefficient α of 0.21 eV Å along [0 0 1] and next to nothing across it. The two branches carry next to no spin.", "Spins at the conduction edge: the band's two branches lie 23 meV apart. The edge is a valley away from the k-points at which time reversal makes them meet, so it has no linear coefficient. Of such points the band comes nearest to the edge at Γ, 16 meV higher, near which its branches part by 2αk, with α of 0.23 eV Å across [0 0 1] and next to nothing along it."]}, "run_times": {"this_property": ["r²SCAN single point, 2 runs (4 atoms): 8 s (108 k-points) and 12 s (500 k-points) on 4 vCPUs (Intel Xeon).", "r²SCAN single point with band energies, 4 runs (4 atoms, 245 k-points): from 11 s (bands at 34 k-points) to 33 s (bands at 151 k-points) on 4 vCPUs (Intel Xeon), summing to 69 s.", "r²SCAN+SOC single point with band energies (4 atoms, 196 k-points, with a search for the band edges over many further k-points): 15 s on 16 vCPUs (Intel Xeon).", "Together these used 9.9 vCPU-minutes."]}}